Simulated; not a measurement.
{"formula": "CoSi3P3", "space_group": "P2_1", "property": "surface energy and band edges", "of": {"face": "(0 0 1)", "termination": "P, with SiP at 0.30 Å beneath it as cut"}, "method": {"name": "r²SCAN on a slab, with HSE06 for the band edges that are marked so", "program": "dft", "known_error": "In our tests on ten faces, ionisation energies were on average 0.4 eV off in HSE06 and 0.8 in r²SCAN, and up to 1.1 and 1.7 too low (MgO), and seven faces' affinities 0.3 and 0.4 eV off on average, and up to 0.9 and 1.2; the surface energy is untested."}, "notes": ["The slab has no spin, so any moment that Co would take up at the face is left out.", "The band edges are the crystal's own, and leave out the face's states in the gap.", "The cut breaks 5.9 Co–P (2.30 Å) and 5.9 Si–P (2.25 Å) bonds per nm², for the two new faces together.", "The slab is bare and stoichiometric. A learned potential (PET-OMat) chose its cut and starting positions, from which r²SCAN relaxed it, with its middle held. A reconstruction may have been missed.", "The remaining notes are on the crystal's structure and ground state.", "The gap in r²SCAN is typically 20 to 30% too narrow, by our tests."], "caution": "Some of these results are doubtful; see the notes after them.", "structure": {"cell": {"a": 5.903, "b": 5.712, "c": 12.747, "beta": 90.1}, "sites": [["Co", "2a", 0.0078, 0, 0.3784], ["Co", "2a", 0.4811, 0.0689, 0.8852], ["Si", "2a", 0.0634, 0.5364, 0.9276], ["Si", "2a", 0.0792, 0.369, 0.4542], ["Si", "2a", 0.1734, 0.5051, 0.1805], ["Si", "2a", 0.3613, 0.9503, 0.4272], ["Si", "2a", 0.3723, 0.9707, 0.7227], ["Si", "2a", 0.473, 0.9375, 0.1717], ["P", "2a", 0.0252, 0.1264, 0.6739], ["P", "2a", 0.124, 0.1423, 0.9264], ["P", "2a", 0.1315, 0.1107, 0.2196], ["P", "2a", 0.3463, 0.5778, 0.6797], ["P", "2a", 0.4134, 0.6973, 0.9506], ["P", "2a", 0.4391, 0.5527, 0.4277]], "relaxed_in": "r²SCAN", "starting_structure": "a calculated one from the Materials Project", "slab": {"atoms": 56, "thickness_A": 25.5, "surface_cell": {"a": 5.71, "b": 5.9, "gamma": 90.0}}}, "values": {"surface_energy_J_per_m2": 1.4, "ionisation_energy_eV": 5.77, "electron_affinity_eV": 4.29, "ionisation_energy_hse06_eV": 5.97, "electron_affinity_hse06_eV": 4.08, "gap_at_face_eV": 1.12, "empty_surface_states_below_conduction_bottom_eV": 0.37, "tensile_surface_stress_averaged_over_directions_N_per_m": 1.6, "outer_atoms_move_out_from_slab_middle_A": {"P": -0.04}}, "ground_state": {"method": "r²SCAN", "program": "dft", "energy_above_hull_meV_per_atom": 0, "magnetic_order": "none"}, "notes_on_the_results": {"notes": ["The band edges in HSE06 rest on its gap for the crystal, of 1.89 eV. If this gap lies between the filled and the empty d levels of Co, HSE06 may overstate it, since in pyrite it sets such levels over 1 eV farther apart than GW does (Zhang and Jiang, 2021, Front. Chem. 9, 747972).", "Another cut of this face gives 1.46 J/m²."]}, "run_times": {"this_property": ["The learned potential PET-OMat, first guess at the structure, which DFT may not use (28 atoms): 12 s on 4 vCPUs (AMD EPYC).", "The learned potential PET-OMat, screening and relaxations of candidate slabs, 3 runs (at most 128 atoms): from 74 s (1 face) to 9.2 min (13 faces) on 16 vCPUs, summing to 15 min.", "r²SCAN relaxation in a fixed cell (84 atoms, 3 k-points, cell with vacuum, 7 steps): 93 s on 4 vCPUs (Intel Xeon 6975P-C).", "r²SCAN relaxation in a fixed cell, 11 runs (cell with vacuum): from 18 s (28 atoms, 9 k-points, 6 steps) to 11 min (168 atoms, 14 k-points, 7 steps) on 16 vCPUs, summing to 32 min.", "r²SCAN single point, 19 runs: from 17 s (28 atoms, 25 k-points, cell with vacuum) to 13 min (168 atoms, 30 k-points, cell with vacuum) on 16 vCPUs (AMD EPYC), summing to 54 min.", "r²SCAN single point, 7 runs (28 atoms): from 28 s (9 k-points, cell with vacuum) to 41 s (75 k-points) on 4 vCPUs (AMD EPYC), summing to 3.8 min.", "r²SCAN single point with band energies, 4 runs: from 11 s (28 atoms, 50 k-points, bands at 1 k-point) to 5.1 min (140 atoms, 10 k-points, bands at 18 k-points, cell with vacuum) on 16 vCPUs (AMD EPYC), summing to 7.6 min.", "r²SCAN single point with band energies (28 atoms, 18 k-points, bands at 1 k-point): 23 s on 4 vCPUs (AMD EPYC).", "HSE06 single point with band energies (28 atoms, 50 k-points, bands at 9 k-points): 69 s on 32 vCPUs (AMD EPYC).", "HSE06 single point, 2 runs (cell with vacuum): 22 min (84 atoms, 3 k-points) and 3.3 h (112 atoms, 4 k-points) on 32 vCPUs.", "HSE06 single point, 3 runs (cell with vacuum): from 4.9 min (28 atoms, 9 k-points) to 47 min (56 atoms, 8 k-points) on 16 vCPUs (AMD EPYC), summing to 57 min.", "HSE06 single point, with its SCF unconverged (112 atoms, 4 k-points, cell with vacuum): 17 min on 32 vCPUs (Intel Xeon).", "Together these used 171 vCPU-hours.", "These runs were for 5 cuts of its faces together."]}}